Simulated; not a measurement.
{"material": "amorphous SiO₂/largely crystalline HfO₂ with an oxide layer of 50% Dy and 50% In, at 3.6×10¹⁴ cations/cm²", "family": "thinner and thicker dipole layers between amorphous silica and largely crystalline hafnia", "design": {"dopant": "Dy", "codopant": "In", "share": 50, "cations": 4}, "added_cations_1e14_per_cm2": {"Dy": 1.81, "In": 1.81}, "method": "Learned potentials made this structure. NEP89 quenched the two films, and PET-MAD relaxed them, and then, with every mass set to 25 u, melted the middle of the stack at 5000 K, held it at 3200 K for 4.5 ps, cooled it to 1400 K in 9 ps and then to 100 K, and relaxed it. r²SCAN in our DFT code at 500 eV (PAW, Γ point, dipole correction) then relaxed it for up to 12 steps, towards 0.12 eV/Å. Atoms tagged 0 stayed where the potentials put them, and those tagged 2 moved as one body. The undoped stacks' and crystalline oxides' values were calculated beforehand in our DFT code, with the same PAW files. A threshold shift is the vacuum step of a blank, which is the same stack with a layer of HfO₂, less this stack's. The learned potential is poor for open 4f shells, so it melted Y in place of Dy, and only the DFT relaxation tells the two apart. There Dy is trivalent, with its 4f electrons held in the core, so their levels are left out of the gap. The blank's layer has as many cations as this one. What HSE06 adds to the blank is taken from a blank with eight. No cell was tested for whether bonds still join the silica to the hafnia.", "check_against_measurements": "At this dose the method failed its check. With La, Al and Y, mean shifts from the blank were 0.165 V off, where predicting no shift gives 0.166, though the three came out in the measured order. From the stack with no layer, which wasn't the check's zero, they were 0.05 V off. The measured values were interpolated or scaled from other doses, and the other elements and quantities are unchecked at this one. Measured with Dy alone, in other stacks: about −0.25 V from a 1 nm cap, of which an unknown share reached the interface (Van Elshocht et al., Journal of Vacuum Science and Technology B 27, 209, 2009). No measured shift was compared for In.", "limits": "There is no silicon channel, gate metal or fixed charge, and the layer was put at the interface by hand. The potentials have no explicit long-range electrostatics. PET-MAD's energies favour large dipoles more than r²SCAN's do, so it probably exaggerates differences between layers. The slab's free faces can set its gap. The melt's height is fixed by an assumed volume for each oxide, which the added thickness mostly repeats.", "note": "This is one small glass. Its step scatters from glass to glass by 0.6 to 1.2 V, depending on the layer, so only the mean of many is a prediction. A state's shares are as our DFT code divides it among the atoms, and another division would give other shares.", "caution": "Some of these results are doubtful; see the notes after them.", "zero_of_the_shifts": "The blank only adds HfO₂ to HfO₂, which should shift nothing, yet its vacuum step lies 0.21 ± 0.05 V from that of the stack with no layer, for an unknown cause. So the zero of these shifts is unsure by about that much, and those from the blank were mostly more negative than the measured ones. This layer's mean shift is negative from the blank and positive from the stack with no layer, so the calculation doesn't show which way it moves a threshold.", "threshold_shift_of_all_cells_V": {"mean": -0.118, "standard_error": 0.064, "cells": 128, "mean_from_the_stack_with_no_layer": 0.095}, "r2SCAN": {"vacuum_step_hafnia_less_silica_eV": -0.763, "slab_gap_eV": 3.956, "highest_filled_state_shares": {"Si": 0.0, "O": 0.94, "Hf": 0.05, "In": 0.0, "Dy": 0.0}, "lowest_empty_state_shares": {"Si": 0.06, "O": 0.57, "Hf": 0.2, "In": 0.16, "Dy": 0.01}, "threshold_shift_V": -0.949, "largest_force_left_eV_per_angstrom": 0.117, "dopants": {"Dy": {"effective_coordination_number": 5.03, "oxygen_bond_angstrom": 2.26, "share_of_its_oxygens_on_Si": 0.3, "share_of_its_oxygens_on_Hf": 0.8}, "In": {"effective_coordination_number": 4.63, "oxygen_bond_angstrom": 2.081, "share_of_its_oxygens_on_Si": 0.7, "share_of_its_oxygens_on_Hf": 0.5}}, "Si_O_Si_bridges": 42, "oxygens_on_one_Si": 11, "O_O_bonds": 0}, "structure_from_the_learned_potentials": {"cell_angstrom": [10.5, 10.5, 28.0], "elements": "Si O Si O O O O Si Si Si O Si Si O O O O O Si O O O Si Si O O Si O O Si Si O Si O O O O O Si O O Si O O O O O Si Si O O O O Si Si O O O O O O Si Si O O O O Si O Si O O O Hf Hf O Hf Hf O Hf Hf O O O O O O O O O Hf Hf Hf O O O O O O O Hf Hf Hf Hf O O O O Hf O O O Hf O O Hf O O O O O Hf O O O O O Hf O O O O Hf O Hf Hf Hf Hf O O O O O Hf In O O O Dy O O In O Dy", "tags": "1111100100001101100111010101011000010011100001010010110000011100101110112221112112112111112221111212111212121111121222121121221211121111121112211111111111", "positions_angstrom": [[6.412, 6.948, 9.606], [7.371, 7.186, 13.717], [2.268, 5.88, 11.853], [3.683, 10.348, 11.429], [7.466, 0.255, 10.084], [4.228, 0.771, 5.994], [3.615, 0.023, 8.348], [0.22, 5.212, 9.62], [8.544, 1.323, 6.11], [1.654, 8.799, 6.614], [7.317, 7.693, 6.091], [6.32, 3.353, 6.146], [8.338, 5.398, 11.192], [6.736, 2.915, 10.434], [10.498, 6.438, 8.535], [6.851, 5.887, 10.747], [9.219, 4.744, 9.994], [3.289, 8.769, 6.445], [4.272, 9.977, 6.963], [6.613, 8.411, 10.233], [8.462, 9.067, 11.994], [10.075, 3.229, 14.236], [1.027, 1.058, 5.825], [5.641, 2.905, 9.213], [3.034, 5.487, 8.011], [4.515, 1.867, 9.78], [7.544, 6.204, 6.733], [9.959, 8.056, 13.849], [8.376, 9.32, 7.974], [6.277, 0.721, 13.606], [6.846, 3.216, 12.046], [3.107, 3.1, 7.12], [0.102, 6.146, 6.955], [7.594, 2.522, 5.561], [7.888, 10.376, 5.694], [7.223, 1.913, 12.951], [9.104, 5.886, 6.426], [1.35, 9.315, 8.155], [3.443, 1.314, 10.867], [9.975, 0.222, 9.671], [0.908, 5.729, 10.972], [2.081, 4.222, 7.655], [1.308, 1.248, 7.43], [0.946, 4.78, 6.648], [2.177, 1.953, 5.047], [2.941, 2.475, 11.822], [8.712, 1.345, 7.754], [7.163, 9.581, 11.21], [7.343, 9.203, 6.694], [6.665, 4.953, 6.153], [5.588, 3.985, 12.733], [1.139, 9.95, 5.567], [6.21, 10.103, 12.413], [4.022, 5.596, 9.288], [8.544, 0.18, 8.878], [5.803, 9.532, 7.086], [6.145, 2.661, 7.624], [0.892, 7.412, 6.305], [7.179, 6.339, 8.312], [8.076, 4.243, 12.296], [1.164, 3.993, 9.009], [0.333, 0.825, 10.888], [2.012, 0.276, 8.542], [4.918, 3.121, 5.309], [3.421, 5.546, 10.769], [10.025, 1.533, 5.465], [1.883, 0.996, 9.995], [8.68, 7.734, 12.946], [5.032, 4.371, 9.134], [3.613, 2.255, 5.82], [4.852, 6.966, 9.182], [7.119, 0.396, 15.009], [2.089, 9.656, 21.104], [9.095, 7.985, 22.235], [0.356, 5.548, 20.626], [0.392, 6.191, 18.655], [9.106, 2.664, 20.116], [0.937, 3.129, 12.935], [9.105, 4.559, 21.132], [4.02, 4.593, 17.15], [0.706, 7.779, 15.345], [7.346, 6.74, 22.362], [0.568, 5.807, 15.357], [7.469, 1.376, 19.952], [5.594, 1.593, 21.809], [1.946, 10.009, 17.589], [2.472, 7.282, 12.576], [7.248, 6.258, 18.761], [5.783, 0.972, 18.151], [9.129, 6.611, 11.84], [3.836, 0.257, 21.642], [7.338, 0.257, 21.653], [5.593, 7.993, 22.228], [3.958, 6.083, 18.614], [3.824, 3.597, 19.604], [0.29, 1.083, 16.183], [9.966, 8.687, 16.699], [3.848, 9.179, 22.945], [2.01, 9.342, 14.621], [9.096, 1.589, 21.825], [2.076, 0.656, 15.522], [3.971, 0.016, 18.009], [5.51, 7.505, 18.234], [3.856, 5.552, 20.625], [5.626, 3.605, 17.819], [2.095, 1.593, 21.807], [8.938, 6.072, 16.961], [2.084, 7.086, 20.428], [7.46, 4.654, 17.362], [3.636, 1.093, 19.737], [7.408, 8.696, 18.119], [2.121, 7.319, 16.795], [2.113, 2.73, 20.104], [5.606, 4.565, 21.122], [2.111, 4.024, 17.356], [0.335, 0.255, 21.652], [5.586, 7.085, 20.422], [3.846, 6.738, 22.365], [2.182, 4.708, 12.97], [0.341, 9.175, 22.953], [5.189, 9.158, 16.917], [10.396, 10.478, 17.866], [7.335, 9.178, 22.953], [4.256, 4.485, 15.171], [2.105, 4.563, 21.123], [0.346, 6.734, 22.371], [7.5, 3.768, 19.392], [7.361, 5.549, 20.624], [0.37, 3.646, 19.602], [10.492, 2.296, 11.373], [3.846, 8.678, 18.956], [5.595, 9.658, 21.093], [6.887, 10.306, 16.983], [0.12, 8.816, 19.066], [0.316, 4.871, 17.026], [9.078, 7.523, 18.318], [5.736, 2.588, 19.686], [2.092, 7.988, 22.233], [3.536, 1.329, 16.593], [8.588, 0.742, 17.434], [0.238, 1.122, 19.677], [9.099, 7.082, 20.427], [9.089, 9.652, 21.107], [1.961, 8.014, 18.565], [2.35, 9.276, 12.544], [4.803, 1.203, 13.953], [7.303, 3.981, 15.486], [5.756, 6.11, 16.676], [6.201, 5.508, 14.44], [9.26, 3.524, 17.285], [0.689, 10.341, 12.062], [3.936, 3.076, 13.679], [2.081, 2.091, 14.186], [8.78, 2.231, 15.488]]}, "structure_after_r2SCAN": {"cell_angstrom": [10.5, 10.5, 28.0], "elements": "Si O Si O O O O Si Si Si O Si Si O O O O O Si O O O Si Si O O Si O O Si Si O Si O O O O O Si O O Si O O O O O Si Si O O O O Si Si O O O O O O Si Si O O O O Si O Si O O O Hf Hf O Hf Hf O Hf Hf O O O O O O O O O Hf Hf Hf O O O O O O O Hf Hf Hf Hf O O O O Hf O O O Hf O O Hf O O O O O Hf O O O O O Hf O O O O Hf O Hf Hf Hf Hf O O O O O Hf In O O O Dy O O In O Dy", "tags": "1111100100001101100111010101011000010011100001010010110000011100101110112221112112112111112221111212111212121111121222121121221211121111121112211111111111", "positions_angstrom": [[6.417, 6.945, 9.609], [7.473, 7.192, 13.703], [2.298, 5.878, 11.823], [3.733, 10.386, 11.363], [7.47, 0.247, 10.083], [4.228, 0.771, 5.994], [3.615, 0.023, 8.348], [0.225, 5.204, 9.613], [8.544, 1.323, 6.11], [1.654, 8.799, 6.614], [7.317, 7.693, 6.091], [6.32, 3.353, 6.146], [8.357, 5.399, 11.181], [6.762, 2.912, 10.394], [10.498, 6.438, 8.535], [6.87, 5.89, 10.75], [9.226, 4.732, 9.98], [3.289, 8.769, 6.445], [4.272, 9.977, 6.963], [6.635, 8.404, 10.226], [8.518, 9.063, 11.957], [10.16, 3.257, 14.25], [1.027, 1.058, 5.825], [5.654, 2.932, 9.194], [3.034, 5.487, 8.011], [4.494, 1.928, 9.734], [7.544, 6.204, 6.733], [10.074, 8.056, 13.778], [8.376, 9.32, 7.974], [6.311, 0.703, 13.569], [6.877, 3.198, 12.005], [3.107, 3.1, 7.12], [0.102, 6.146, 6.955], [7.594, 2.522, 5.561], [7.888, 10.376, 5.694], [7.253, 1.878, 12.876], [9.104, 5.886, 6.426], [1.35, 9.315, 8.155], [3.446, 1.349, 10.825], [9.981, 0.233, 9.664], [0.93, 5.699, 10.96], [2.081, 4.222, 7.655], [1.308, 1.248, 7.43], [0.946, 4.78, 6.648], [2.177, 1.953, 5.047], [2.945, 2.499, 11.788], [8.712, 1.345, 7.754], [7.194, 9.561, 11.203], [7.343, 9.203, 6.694], [6.665, 4.953, 6.153], [5.618, 3.964, 12.674], [1.139, 9.95, 5.567], [6.242, 10.046, 12.418], [4.041, 5.598, 9.272], [8.544, 0.18, 8.878], [5.803, 9.532, 7.086], [6.145, 2.661, 7.624], [0.892, 7.412, 6.305], [7.179, 6.339, 8.312], [8.1, 4.236, 12.276], [1.161, 3.984, 8.998], [0.344, 0.837, 10.881], [2.012, 0.276, 8.542], [4.918, 3.121, 5.309], [3.439, 5.491, 10.744], [10.025, 1.533, 5.465], [1.887, 1.021, 9.977], [8.766, 7.738, 12.917], [5.091, 4.414, 9.087], [3.613, 2.255, 5.82], [4.853, 6.981, 9.196], [7.174, 0.397, 14.953], [2.189, 9.637, 20.997], [9.195, 7.966, 22.127], [0.456, 5.529, 20.518], [0.514, 6.158, 18.528], [9.207, 2.647, 20.004], [0.98, 3.165, 12.916], [9.205, 4.54, 21.024], [4.102, 4.549, 17.077], [0.854, 7.746, 15.253], [7.446, 6.721, 22.255], [0.678, 5.789, 15.297], [7.574, 1.35, 19.85], [5.694, 1.574, 21.701], [2.049, 9.988, 17.494], [2.514, 7.304, 12.484], [7.335, 6.228, 18.656], [5.886, 0.929, 18.088], [9.175, 6.604, 11.805], [3.936, 0.238, 21.534], [7.438, 0.238, 21.545], [5.693, 7.974, 22.12], [4.053, 6.059, 18.512], [3.924, 3.583, 19.499], [0.384, 1.066, 16.11], [10.114, 8.612, 16.618], [3.948, 9.16, 22.837], [2.135, 9.352, 14.549], [9.196, 1.57, 21.717], [2.178, 0.654, 15.471], [4.064, -0.008, 17.928], [5.606, 7.475, 18.124], [3.956, 5.532, 20.517], [5.716, 3.564, 17.723], [2.195, 1.574, 21.699], [9.035, 5.998, 16.885], [2.184, 7.067, 20.32], [7.541, 4.607, 17.28], [3.734, 1.079, 19.638], [7.51, 8.648, 18.018], [2.304, 7.337, 16.674], [2.212, 2.718, 20.0], [5.706, 4.546, 21.014], [2.19, 3.989, 17.281], [0.435, 0.236, 21.544], [5.686, 7.066, 20.314], [3.946, 6.719, 22.258], [2.224, 4.742, 12.972], [0.441, 9.156, 22.845], [5.283, 9.138, 16.831], [10.511, 10.443, 17.789], [7.435, 9.159, 22.846], [4.341, 4.471, 15.109], [2.205, 4.544, 21.016], [0.446, 6.715, 22.264], [7.588, 3.739, 19.304], [7.461, 5.53, 20.517], [0.468, 3.631, 19.504], [10.507, 2.303, 11.378], [3.945, 8.657, 18.876], [5.695, 9.639, 20.985], [6.98, 10.27, 16.926], [0.214, 8.788, 18.983], [0.381, 4.799, 16.921], [9.191, 7.482, 18.211], [5.834, 2.557, 19.596], [2.192, 7.969, 22.126], [3.63, 1.347, 16.543], [8.697, 0.677, 17.335], [0.335, 1.1, 19.567], [9.199, 7.063, 20.319], [9.189, 9.633, 21.0], [2.069, 7.987, 18.452], [2.422, 9.299, 12.486], [4.833, 1.186, 13.895], [7.398, 3.931, 15.401], [5.867, 6.076, 16.575], [6.302, 5.469, 14.379], [9.32, 3.445, 17.226], [0.735, 10.34, 12.03], [3.977, 3.07, 13.638], [2.123, 2.11, 14.157], [8.85, 2.166, 15.434]]}, "notes_on_the_results": {"known_limit": "Where our DFT code holds a lanthanide's 4f shell in the core, it uses pslibrary's PAW files with an added f projector. That projector was set by agreement with VASP, so a repeat in VASP isn't wholly independent. "}, "run_times": ["melt and quench of 2 cells with the learned potential PET-MAD, 64 runs (154 atoms): 1,740 to 5,097 s each on 4 vCPUs (AMD EPYC, Intel Xeon).", "r²SCAN relaxation in our DFT code, 128 runs (154 atoms): 79 to 1,364 s each on 16 vCPUs (AMD EPYC, Intel Xeon).", "HSE06 single point in our DFT code, 4 runs (154 atoms): 399 to 471 s each on 16 vCPUs (AMD EPYC)."]}